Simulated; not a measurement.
{"material": "amorphous Ta₇₁Ge₅Te₂₄ oxide", "nominal_atomic_percent": {"Ge": 1.49, "O": 70.19, "Ta": 21.16, "Te": 7.15}, "how_its_cells_were_made": "The learned potential PET-MAD-S 1.6 cooled 6 melts of about 100 atoms (starting temperature 4200 to 4300 K) at 91 to 94 K/ps, with its pressure corrected to DFT's, to 45% of their starting temperature, and then to 300 K in a few ps. VASP, in r²SCAN+rVV10 without spin, then relaxed each glass's atoms and volume at 0 K. Springs kept the hot anions from pairing. So fast a quench leaves more disorder than a real glass has, and the composition may really crystallise or unmix.", "cell": "Number 2 of 6. One cell's values scatter about the glass's.", "atoms_in_the_cell": {"Ge": 2, "O": 68, "Ta": 20, "Te": 7}, "structure": {"method": "A learned potential's quench, last relaxed in r²SCAN+rVV10 by our DFT code.", "cubic_cell_side_angstrom": 11.292, "positions_angstrom": {"Ge": [[4.66, 11.17, 3.2], [1.03, 0.7, 7.68]], "O": [[3.74, 3.86, 3.24], [0.02, 6.81, 7.3], [10.19, 7.33, 4.75], [8.8, 7.29, 6.87], [2.92, 6.15, 9.7], [9.37, 9.75, 11.12], [0.42, 4.82, 9.27], [2.6, 3.47, 10.51], [4.91, 10.72, 6.46], [0.24, 9.74, 1.14], [9.12, 9.95, 7.27], [1.26, 3.52, 3.07], [3.23, 10.52, 2.14], [10.75, 9.84, 5.09], [5.87, 5.15, 2.26], [5.91, 1.77, 6.34], [8.13, 0.53, 0.84], [5.38, 0.47, 1.61], [11.23, 0.94, 0.61], [9.28, 4.96, 4.49], [8.65, 1.08, 5.89], [4.98, 6.75, 11.25], [1.03, 0.19, 3.16], [7.91, 9.28, 4.59], [9.32, 4.55, 7.19], [4.92, 6.67, 4.24], [6.6, 3.51, 4.27], [4.37, 9.47, 8.75], [9.91, 7.87, 9.43], [7.62, 6.77, 4.12], [11.17, 0.8, 6.33], [7.95, 5.78, 9.0], [4.67, 4.61, 5.98], [9.62, 11.16, 3.0], [4.76, 7.04, 7.73], [0.58, 3.89, 0.65], [3.79, 0.81, 4.39], [7.68, 7.56, 10.9], [4.54, 1.25, 8.47], [4.43, 3.38, 0.75], [7.73, 0.47, 8.48], [4.68, 4.38, 9.06], [9.61, 2.34, 8.4], [5.16, 9.55, 3.64], [7.0, 3.04, 8.52], [6.37, 2.14, 10.88], [2.25, 5.67, 7.35], [2.86, 5.32, 1.01], [0.97, 7.82, 10.55], [6.43, 0.59, 3.86], [11.04, 0.1, 8.71], [6.05, 10.92, 10.33], [9.66, 3.35, 2.25], [8.36, 5.64, 1.62], [9.2, 3.8, 10.65], [10.45, 2.15, 4.37], [1.6, 2.32, 8.17], [6.5, 7.87, 2.16], [9.69, 8.05, 1.93], [10.35, 6.31, 0.1], [2.42, 11.12, 7.11], [10.82, 5.57, 2.6], [2.28, 10.52, 10.69], [6.4, 4.72, 11.14], [0.3, 4.71, 5.43], [2.05, 8.37, 8.45], [2.4, 1.66, 1.2], [5.92, 8.48, 6.11]], "Ta": [[8.56, 3.92, 8.83], [1.17, 6.56, 8.74], [9.95, 11.06, 1.12], [10.53, 8.18, 0.06], [10.84, 3.87, 3.81], [6.21, 1.32, 9.21], [9.25, 6.65, 3.1], [2.45, 3.57, 1.62], [7.11, 1.8, 4.99], [5.13, 4.76, 4.03], [4.09, 5.12, 10.81], [6.22, 8.1, 4.22], [10.93, 0.29, 4.32], [4.07, 5.36, 7.59], [9.44, 0.58, 7.62], [10.18, 5.77, 6.09], [9.26, 8.87, 5.74], [6.69, 6.58, 0.87], [1.78, 11.18, 1.24], [10.09, 4.57, 0.86]], "Te": [[3.95, 1.07, 6.45], [6.66, 10.62, 0.76], [4.22, 8.92, 6.9], [0.9, 3.05, 9.88], [6.28, 3.3, 1.11], [8.12, 7.65, 8.89], [2.98, 8.84, 10.06]]}}, "density": {"method": "The volume that VASP's r²SCAN+rVV10 gave after the learned potential's quench.", "known_error": "It was 4% from the measured density (root mean square) in 45 oxide glasses and dense films.", "g_per_cm3": 6.63}, "thermal_conductivity": {"method": "Calculated by the harmonic theory of Allen and Feldman, in r²SCAN+rVV10 without spin, by our plane-wave PAW DFT code. That relaxed the cell's atoms again at its volume, to 0.003 eV/Å, and found its force constants by perturbation theory, at 500 eV and Γ. They were interpolated to 4×4×4 wavevectors, with the long-ranged forces of the Born charges. A mode's diffusivity sums its couplings to the others by the heat flux, and we gave that sum's delta function a Gaussian's standard deviation of 1.1 meV, which is four spacings of the lower half of the modes. The modes have Bose–Einstein statistics, and the structure is frozen at every temperature. Anharmonicity, the long free paths of sound waves, any electrons' heat and a film's interfaces are left out.", "known_error": "It usually reads low, and it failed its check on films. For about 55 bulk oxide glasses at room temperature, it gave a median 0.8 of the measured value, and 0.65 to 1.1 for eight in ten. About a quarter of those were measured as diffusivities, which we multiplied by our own heat capacities. For 19 oxide and nitride films the median was 0.8 too, but that range was 0.5 to 1.6, and it predicted the changes between one laboratory's films no better than assuming none. In–Zn and In–Ga–Zn oxides read 0.45 to 0.75, and no oxide of Hf or Zr could be checked. Other temperatures are nearly unchecked, and the cold values can be much lower still, as Si₃N₄'s was at 100 K.", "at_300_k_w_per_m_k": 0.596, "along_x_y_and_z_at_300_k_w_per_m_k": [0.543, 0.542, 0.704], "by_temperature_w_per_m_k": {"100 K": 0.324, "150 K": 0.429, "200 K": 0.503, "250 K": 0.557, "300 K": 0.596, "400 K": 0.648, "500 K": 0.678, "600 K": 0.697}}, "dielectric_response": {"method": "Perturbation theory in r²SCAN+rVV10 by our DFT code, on a shifted 2×2×2 mesh, with the ions' part from the harmonic modes at Γ. One soft mode can dominate that part in a cell.", "known_error": "These weren't themselves checked against measurements. In 356 oxide cells both constants were a median 2% above those of a method in VASP, whose static constant erred by about 25% against measured oxides. That one was 1.6 to 1.8 times too high for five of nine films with much La or Zr, and only 0.4 to 0.6 of the four highest measured constants, those of Nb₂O₅, SrTa₂O₆, LaLuO₃ and a bismuth borate.", "electronic_dielectric_constant": 4.1, "static_dielectric_constant": 17.7, "mean_born_charges_e": {"Ge": 4.16, "O": -2.36, "Ta": 6.05, "Te": 4.41}}, "run_times": ["r²SCAN+rVV10 relaxation, perturbation theory with a field and Allen–Feldman sums in our DFT code (97 atoms): 611 s on 16 vCPUs (AMD EPYC)."]}